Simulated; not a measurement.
{"formula": "Na2B4O7", "space_group": "P-1", "property": "an error bar on a formation energy", "method": {"name": "BEEF-vdW's ensemble, starting from the crystal as relaxed in r²SCAN", "program": "VASP 6.6.1", "settings": {"compare": "elements"}, "run_in": "BEEF-vdW", "as_run": ["Energies in BEEF-vdW, by VASP. Each spread is one standard deviation over its ensemble of functionals, with the structures and densities held.", "The crystal was relaxed again in BEEF-vdW, and its volume grew by 4.5%."], "by_quantity": ["formation energy: BEEF-vdW, with its ensemble's spread"], "in_general": "The crystal, its elements and competing phases are relaxed in BEEF-vdW, which has an ensemble of variants (Wellendorff et al., 2012). All variants are GGAs with the same dispersion, so their spread misses shared errors. Of our 124 nonmagnetic compounds, 65% had a measured enthalpy within one spread. BEEF-vdW's formation enthalpies averaged 0.18 eV per atom too shallow for insulators, 0.12 for carbides, nitrides and borides, and about right for intermetallics. VASP gives the energies, their parts, forces and stresses, and ASE makes the ensemble's members from the parts. Our own scripts step the structures to their minima, take differences between phases, and work out the members' spread and shares."}, "notes": ["Energies in BEEF-vdW, by VASP. Each spread is one standard deviation over its ensemble of functionals, with the structures and densities held.", "It wasn't set against any competing phase."], "structure": {"cell": {"a": 6.517, "b": 8.614, "c": 10.451, "alpha": 93.11, "beta": 94.79, "gamma": 90.56}, "sites": [["Na", "2i", 0.0294, 0.0397, 0.2694], ["Na", "2i", 0.0557, 0.5807, 0.6434], ["Na", "2i", 0.3261, 0.1598, 0.4818], ["Na", "2i", 0.3912, 0.372, 0.8867], ["B", "2i", 0.1108, 0.3213, 0.0777], ["B", "2i", 0.1539, 0.7408, 0.0912], ["B", "2i", 0.1708, 0.7785, 0.4753], ["B", "2i", 0.2488, 0.7403, 0.8679], ["B", "2i", 0.3435, 0.5555, 0.3681], ["B", "2i", 0.3815, 0.8145, 0.2995], ["B", "2i", 0.4304, 0.3228, 0.2304], ["B", "2i", 0.4483, 0.9481, 0.7804], ["O", "2i", 0.0244, 0.8204, 0.5475], ["O", "2i", 0.025, 0.7082, 0.8352], ["O", "2i", 0.0506, 0.3031, 0.9465], ["O", "2i", 0.1895, 0.8047, 0.2125], ["O", "2i", 0.1944, 0.6133, 0.4453], ["O", "2i", 0.2829, 0.9037, 0.8416], ["O", "2i", 0.3007, 0.7206, 0.0073], ["O", "2i", 0.3079, 0.3661, 0.1111], ["O", "2i", 0.3143, 0.8754, 0.4247], ["O", "2i", 0.351, 0.3995, 0.3469], ["O", "2i", 0.3583, 0.6364, 0.7854], ["O", "2i", 0.4004, 0.154, 0.25], ["O", "2i", 0.4524, 0.098, 0.7441], ["O", "2i", 0.4653, 0.6567, 0.3126]], "relaxed_in": "r²SCAN", "starting_structure": "a measured one from the Crystallography Open Database"}, "values": {"formation_energy_in_BEEF-vdW_in_eV_per_atom": -2.354, "spread_of_the_formation_energy_over_BEEF-vdW's_ensemble_in_eV_per_atom": 0.213}, "notes_on_the_results": {"notes": ["The crystal was relaxed again in BEEF-vdW, and its volume grew by 4.5%.", "Formation energy: −2.354 eV per atom, with a spread of 0.213, from bcc Na (space group Im-3m), α-rhombohedral B (space group R-3m) and O₂ molecules."], "on_the_method": {"uncertainty_of_the_calculation": {"formation energy": "0.21 eV per atom"}}}, "run_times": {"this_calculation": ["VASP, BEEF-vdW single point, 2 runs (52 atoms): 67 s (12 k-points, light settings) and 7.8 min (40 k-points) on 32 vCPUs (Intel Xeon).", "The learned potential PET-OMat, finite-difference Hessian to precondition DFT's relaxation (52 atoms): 37 s on 4 vCPUs (AMD EPYC).", "VASP, BEEF-vdW relaxation (52 atoms, 12 k-points, 7 steps): 11 min on 32 vCPUs (Intel Xeon).", "VASP, BEEF-vdW single point with its error ensemble (52 atoms, 40 k-points): 11 min on 32 vCPUs (AMD EPYC).", "VASP, BEEF-vdW single point with its error ensemble, 3 runs: from 9 s (1 atom, 15×15×15 k-mesh) to 4.4 min (2 atoms, 1 k-point, spin-polarised) on 16 vCPUs, summing to 5.2 min.", "Together these used 18 vCPU-hours."]}}